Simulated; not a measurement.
{"material": "amorphous SiO₂/largely crystalline HfO₂ with an oxide layer of 75% Lu and 25% Rb", "family": "dipole layers between amorphous silica and largely crystalline hafnia", "design": {"dopant": "Rb", "codopant": "Lu", "share": 75}, "added_cations_1e14_per_cm2": {"Lu": 5.44, "Rb": 1.81}, "method": "Learned potentials made this structure. NEP89 quenched the two films, and PET-MAD relaxed them, and then, with every mass set to 25 u, melted the middle of the stack at 5000 K, held it at 3200 K for 4.5 ps, cooled it to 1400 K in 9 ps and then to 100 K, and relaxed it. r²SCAN at 500 eV (PAW, Γ point, dipole correction) then relaxed it for up to 12 steps, towards 0.12 eV/Å. Atoms tagged 0 stayed where the potentials put them, and those tagged 2 moved as one body. The undoped stacks' and crystalline oxides' values were calculated beforehand in the DFT code, with the same PAW files. A threshold shift is the vacuum step of a blank, which is the same stack with a layer of HfO₂, less this stack's.", "check_against_measurements": "This method missed its check: for six elements, differences between mean shifts were 0.32 V off, where 0.25 was allowed and predicting no change gives 0.44. That supports a large change's direction, and not its size. The other quantities are unchecked. No measured shift was compared for Lu. No measured shift was compared for Rb.", "limits": "There is no silicon channel, gate metal or fixed charge, and the layer was put at the interface by hand. The potentials have no explicit long-range electrostatics. PET-MAD's energies favour large dipoles more than r²SCAN's do, so it probably exaggerates differences between layers. The slab's free faces can set its gap. The melt's height is fixed by an assumed volume for each oxide, which the added thickness mostly repeats.", "note": "This is one small glass. Its step scatters from glass to glass by 0.6 to 1.2 V, depending on the layer, so only the mean of many is a prediction. A state's shares are as the DFT code divides it among the atoms, and another division would give other shares.", "zero_of_the_shifts": "The blank only adds HfO₂ to HfO₂, which should shift nothing, yet its vacuum step lies 0.26 ± 0.05 V from that of the stack with no layer, for an unknown cause. So the zero of these shifts is unsure by about that much, and those from the blank were mostly more negative than the measured ones.", "threshold_shift_of_all_cells_V": {"mean": -0.663, "standard_error": 0.092, "cells": 127, "mean_from_the_stack_with_no_layer": -0.401}, "r2SCAN": {"vacuum_step_hafnia_less_silica_eV": -2.313, "slab_gap_eV": 3.218, "highest_filled_state_shares": {"Si": 0.03, "O": 0.88, "Hf": 0.0, "Lu": 0.09, "Rb": 0.0}, "lowest_empty_state_shares": {"Si": 0.0, "O": 0.46, "Hf": 0.54, "Lu": 0.0, "Rb": 0.0}, "threshold_shift_V": 0.773, "largest_force_left_eV_per_angstrom": 0.099, "dopants": {"Lu": {"effective_coordination_number": 5.37, "oxygen_bond_angstrom": 2.217, "share_of_its_oxygens_on_Si": 0.3, "share_of_its_oxygens_on_Hf": 0.74}, "Rb": {"effective_coordination_number": 6.27, "oxygen_bond_angstrom": 3.001, "share_of_its_oxygens_on_Si": 0.71, "share_of_its_oxygens_on_Hf": 0.29}}, "Si_O_Si_bridges": 43, "oxygens_on_one_Si": 11, "O_O_bonds": 0}, "structure_from_the_learned_potentials": {"cell_angstrom": [10.5, 10.5, 30.0], "elements": "Si O Si O O O O Si Si Si O Si Si O O O O O Si O O O Si Si O O Si O O Si Si O Si O O O O O Si O O Si O O O O O Si Si O O O O Si Si O O O O O O Si Si O O O O Si O Si O O O Hf Hf O Hf Hf O Hf Hf O O O O O O O O O Hf Hf Hf O O O O O O O Hf Hf Hf Hf O O O O Hf O O O Hf O O Hf O O O O O Hf O O O O O Hf O O O O Hf O Hf Hf Hf Hf O O O O O Hf O Lu O O O O O Rb Lu Rb O O Lu O Lu Lu O Lu", "tags": "111110010000110110011101010101100001001110000101001011000001110010111011222111211211211111222111121211121212111112122212112122121112111112111221111111111111111111", "positions_angstrom": [[6.119, 6.133, 9.815], [8.867, 9.775, 12.303], [0.823, 3.993, 10.975], [3.327, 1.296, 12.438], [7.441, 0.195, 10.407], [4.228, 0.771, 6.329], [3.615, 0.023, 8.684], [0.647, 6.891, 10.27], [8.544, 1.323, 6.445], [1.654, 8.799, 6.949], [7.317, 7.693, 6.426], [6.32, 3.353, 6.481], [7.214, 5.77, 12.695], [7.42, 2.966, 10.244], [10.498, 6.438, 8.87], [3.228, 6.166, 14.328], [0.494, 5.586, 11.202], [3.289, 8.769, 6.78], [4.272, 9.977, 7.299], [6.874, 6.358, 11.214], [0.947, 10.114, 12.41], [5.062, 4.036, 15.829], [1.027, 1.058, 6.16], [5.983, 3.097, 9.503], [3.034, 5.487, 8.346], [4.809, 2.229, 10.213], [7.544, 6.204, 7.069], [10.436, 8.118, 11.02], [8.376, 9.32, 8.309], [4.746, 1.925, 11.802], [8.331, 3.061, 11.569], [3.107, 3.1, 7.455], [0.102, 6.146, 7.29], [7.594, 2.522, 5.896], [7.888, 10.376, 6.029], [9.885, 3.188, 11.15], [9.104, 5.886, 6.762], [1.35, 9.315, 8.491], [0.558, 9.251, 16.778], [9.96, 0.058, 10.061], [2.191, 7.33, 10.049], [2.081, 4.222, 7.99], [1.308, 1.248, 7.766], [0.946, 4.78, 6.983], [2.177, 1.953, 5.382], [1.742, 3.548, 12.205], [8.712, 1.345, 8.089], [7.462, 0.2, 12.139], [7.343, 9.203, 7.029], [6.665, 4.953, 6.488], [5.075, 3.167, 12.707], [1.139, 9.95, 5.902], [5.705, 0.631, 12.049], [3.398, 6.271, 9.757], [8.544, 0.18, 9.213], [5.803, 9.532, 7.421], [6.145, 2.661, 7.959], [0.892, 7.412, 6.641], [7.179, 6.339, 8.648], [8.108, 1.718, 12.486], [1.383, 3.761, 9.431], [2.45, 0.047, 11.871], [2.012, 0.276, 8.877], [4.918, 3.121, 5.644], [3.516, 5.42, 11.094], [10.025, 1.533, 5.8], [2.008, 0.605, 10.429], [10.163, 9.65, 11.403], [5.57, 4.631, 9.607], [3.613, 2.255, 6.155], [4.817, 7.073, 9.564], [5.877, 5.758, 13.578], [1.951, 9.615, 22.769], [8.957, 7.944, 23.899], [0.218, 5.507, 22.291], [10.5, 6.14, 20.325], [9.031, 2.559, 21.727], [9.307, 6.935, 15.098], [8.966, 4.518, 22.796], [3.619, 5.173, 18.512], [5.224, 8.27, 20.019], [7.208, 6.699, 24.027], [7.328, 6.016, 20.33], [7.146, 1.112, 21.54], [5.455, 1.552, 23.473], [5.61, 8.132, 18.066], [7.405, 8.984, 19.956], [9.607, 8.687, 16.227], [0.348, 3.096, 17.966], [5.564, 5.357, 18.215], [3.698, 0.216, 23.306], [7.199, 0.216, 23.318], [5.454, 7.952, 23.893], [3.65, 0.592, 17.481], [3.734, 3.65, 21.121], [10.052, 5.445, 16.178], [5.231, 10.303, 19.758], [3.71, 9.138, 24.609], [8.828, 1.728, 19.733], [8.958, 1.548, 23.489], [7.569, 8.422, 17.429], [3.839, 2.592, 16.112], [3.9, 1.402, 19.238], [3.718, 5.51, 22.289], [3.704, 6.23, 20.27], [1.956, 1.552, 23.471], [7.288, 7.224, 15.897], [1.946, 7.045, 22.092], [9.029, 7.738, 20.227], [3.829, 1.213, 21.5], [1.376, 8.254, 17.8], [4.376, 8.632, 15.09], [1.944, 2.603, 21.724], [5.468, 4.524, 22.786], [8.201, 4.034, 18.043], [0.197, 0.214, 23.316], [5.448, 7.044, 22.087], [3.707, 6.697, 24.03], [3.621, 3.18, 18.117], [0.203, 9.134, 24.618], [1.753, 9.4, 15.65], [6.822, 4.316, 19.231], [7.197, 9.137, 24.618], [2.006, 1.722, 19.814], [1.967, 4.522, 22.788], [0.208, 6.693, 24.036], [7.235, 3.62, 21.237], [7.222, 5.508, 22.289], [0.216, 3.616, 21.167], [7.488, 10.43, 17.631], [0.711, 7.031, 14.509], [5.456, 9.617, 22.757], [4.994, 10.143, 13.848], [0.192, 8.755, 20.179], [0.202, 1.513, 18.942], [7.133, 0.536, 19.471], [5.455, 2.638, 21.796], [1.954, 7.947, 23.898], [5.808, 2.335, 19.542], [8.828, 7.166, 18.338], [0.179, 1.179, 21.536], [8.96, 7.041, 22.091], [8.951, 9.611, 22.772], [1.661, 7.458, 19.758], [3.386, 9.345, 12.481], [2.431, 8.104, 14.007], [8.422, 6.579, 13.398], [7.868, 4.265, 12.533], [0.259, 0.159, 17.521], [2.348, 3.542, 15.273], [1.653, 5.717, 18.445], [7.286, 2.644, 15.064], [3.514, 8.908, 17.174], [0.384, 1.938, 14.103], [4.74, 1.163, 14.998], [6.914, 9.964, 13.6], [3.518, 4.554, 12.914], [3.336, 8.638, 19.485], [5.265, 6.19, 15.559], [10.05, 5.021, 18.28], [3.507, 6.459, 16.923], [1.746, 5.545, 15.813]]}, "structure_after_r2SCAN": {"cell_angstrom": [10.5, 10.5, 30.0], "elements": "Si O Si O O O O Si Si Si O Si Si O O O O O Si O O O Si Si O O Si O O Si Si O Si O O O O O Si O O Si O O O O O Si Si O O O O Si Si O O O O O O Si Si O O O O Si O Si O O O Hf Hf O Hf Hf O Hf Hf O O O O O O O O O Hf Hf Hf O O O O O O O Hf Hf Hf Hf O O O O Hf O O O Hf O O Hf O O O O O Hf O O O O O Hf O O O O Hf O Hf Hf Hf Hf O O O O O Hf O Lu O O O O O Rb Lu Rb O O Lu O Lu Lu O Lu", "tags": "111110010000110110011101010101100001001110000101001011000001110010111011222111211211211111222111121211121212111112122212112122121112111112111221111111111111111111", "positions_angstrom": [[6.037, 6.171, 9.738], [8.871, 9.868, 12.364], [0.779, 3.999, 10.94], [3.321, 1.3, 12.446], [7.45, 0.202, 10.418], [4.228, 0.771, 6.329], [3.615, 0.023, 8.684], [0.61, 6.899, 10.277], [8.544, 1.323, 6.445], [1.654, 8.799, 6.949], [7.317, 7.693, 6.426], [6.32, 3.353, 6.481], [7.039, 5.827, 12.629], [7.334, 2.994, 10.246], [10.498, 6.438, 8.87], [2.983, 6.327, 14.17], [0.483, 5.595, 11.213], [3.289, 8.769, 6.78], [4.272, 9.977, 7.299], [6.706, 6.419, 11.166], [0.967, 10.079, 12.365], [4.715, 4.214, 15.667], [1.027, 1.058, 6.16], [5.918, 3.136, 9.476], [3.034, 5.487, 8.346], [4.719, 2.282, 10.166], [7.544, 6.204, 7.069], [10.363, 8.109, 11.037], [8.376, 9.32, 8.309], [4.698, 1.995, 11.754], [8.255, 3.132, 11.554], [3.107, 3.1, 7.455], [0.102, 6.146, 7.29], [7.594, 2.522, 5.896], [7.888, 10.376, 6.029], [9.811, 3.25, 11.132], [9.104, 5.886, 6.762], [1.35, 9.315, 8.491], [0.254, 9.502, 16.605], [9.957, 0.052, 10.065], [2.148, 7.359, 10.057], [2.081, 4.222, 7.99], [1.308, 1.248, 7.766], [0.946, 4.78, 6.983], [2.177, 1.953, 5.382], [1.725, 3.517, 12.131], [8.712, 1.345, 8.089], [7.435, 0.27, 12.142], [7.343, 9.203, 7.029], [6.665, 4.953, 6.488], [5.013, 3.244, 12.647], [1.139, 9.95, 5.902], [5.686, 0.73, 12.002], [3.36, 6.311, 9.732], [8.544, 0.18, 9.213], [5.803, 9.532, 7.421], [6.145, 2.661, 7.959], [0.892, 7.412, 6.641], [7.179, 6.339, 8.648], [8.059, 1.797, 12.49], [1.343, 3.766, 9.409], [2.448, 0.08, 11.805], [2.012, 0.276, 8.877], [4.918, 3.121, 5.644], [3.503, 5.464, 11.064], [10.025, 1.533, 5.8], [1.986, 0.692, 10.406], [10.122, 9.651, 11.409], [5.502, 4.668, 9.523], [3.613, 2.255, 6.155], [4.755, 7.126, 9.47], [5.715, 5.803, 13.539], [1.53, 9.828, 22.583], [8.536, 8.156, 23.713], [-0.204, 5.72, 22.105], [10.093, 6.354, 20.143], [8.605, 2.775, 21.544], [9.045, 7.171, 14.948], [8.545, 4.73, 22.61], [3.213, 5.369, 18.325], [4.902, 8.512, 19.846], [6.786, 6.911, 23.841], [6.886, 6.256, 20.152], [6.733, 1.336, 21.366], [5.034, 1.764, 23.287], [5.292, 8.356, 17.904], [7.055, 9.252, 19.815], [9.3, 8.933, 16.08], [-0.072, 3.317, 17.816], [5.157, 5.584, 18.034], [3.277, 0.429, 23.12], [6.778, 0.428, 23.132], [5.033, 8.165, 23.706], [3.288, 0.778, 17.34], [3.316, 3.831, 20.963], [9.732, 5.651, 16.004], [4.851, 10.523, 19.585], [3.288, 9.351, 24.423], [8.418, 1.961, 19.56], [8.536, 1.76, 23.303], [7.243, 8.661, 17.222], [3.551, 2.731, 15.964], [3.492, 1.616, 19.075], [3.296, 5.723, 22.103], [3.253, 6.361, 20.102], [1.535, 1.764, 23.285], [6.988, 7.448, 15.723], [1.525, 7.258, 21.906], [8.651, 7.978, 20.052], [3.412, 1.398, 21.323], [1.038, 8.513, 17.657], [4.128, 8.785, 15.003], [1.521, 2.815, 21.543], [5.046, 4.737, 22.6], [7.789, 4.292, 17.871], [-0.225, 0.426, 23.13], [5.026, 7.257, 21.901], [3.286, 6.909, 23.844], [3.252, 3.374, 17.942], [-0.218, 9.346, 24.432], [1.464, 9.63, 15.494], [6.409, 4.544, 19.053], [6.775, 9.349, 24.432], [1.596, 1.947, 19.64], [1.545, 4.734, 22.602], [-0.214, 6.906, 23.85], [6.816, 3.844, 21.059], [6.801, 5.721, 22.103], [-0.206, 3.828, 20.994], [7.112, 10.67, 17.452], [0.458, 7.264, 14.398], [5.035, 9.829, 22.571], [4.885, 10.277, 13.779], [-0.185, 8.974, 20.015], [-0.204, 1.732, 18.774], [6.737, 0.778, 19.274], [5.042, 2.845, 21.614], [1.532, 8.16, 23.712], [5.409, 2.555, 19.361], [8.468, 7.4, 18.166], [-0.244, 1.387, 21.352], [8.539, 7.253, 21.905], [8.53, 9.824, 22.586], [1.285, 7.672, 19.567], [3.398, 9.375, 12.353], [2.208, 8.287, 13.853], [8.214, 6.714, 13.276], [7.756, 4.348, 12.492], [-0.068, 0.415, 17.329], [2.07, 3.672, 15.11], [1.26, 5.936, 18.263], [7.062, 2.925, 14.982], [3.188, 9.086, 17.016], [0.186, 1.936, 13.96], [4.587, 1.284, 14.951], [6.819, 10.036, 13.58], [3.436, 4.623, 12.895], [2.996, 8.803, 19.347], [4.969, 6.397, 15.44], [9.663, 5.256, 18.091], [3.13, 6.672, 16.753], [1.441, 5.697, 15.6]]}, "run_times": ["melt and quench of 2 cells with the learned potential PET-MAD, 64 runs (162 atoms): 2,003 to 5,338 s each on 4 vCPUs (AMD EPYC, Intel Xeon).", "r²SCAN relaxation, 128 runs (162 atoms): 145 to 901 s each on 16 vCPUs (AMD EPYC, Intel Xeon).", "HSE06 single point, 4 runs (162 atoms): 586 to 920 s each on 16 vCPUs (AMD EPYC, Intel Xeon)."]}